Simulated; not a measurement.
{"formula": "CaCu", "space_group": "Cmcm", "property": "electric field gradients and quadrupole couplings", "method": {"name": "r²SCAN", "program": "dft", "known_error": "In our tests on 74 crystals, 83 quadrupole couplings of various elements lay typically 10% from the measured ones, and within 25% four times in five, though small ones can be far off."}, "notes": ["The gradients are for atoms at rest. Vzz is the tensor's principal value of largest size. A coupling is the size of eQVzz/h, for the isotope's tabulated quadrupole moment Q (Stone, IAEA, INDC(NDS)-0833, 2021)."], "caution": "Some of these results are doubtful; see the notes after them.", "structure": {"cell": {"a": 4.161, "b": 10.741, "c": 4.223}, "sites": [["Ca", "4c", 0, 0.1419, 0.25], ["Cu", "4c", 0, 0.4424, 0.25]], "relaxed_in": "r²SCAN", "starting_structure": "a calculated one from the Open Quantum Materials Database"}, "values": {"sites": {"Ca": {"Vzz_1e21_V_per_m2": -0.95, "asymmetry": 0.41, "isotope": "43Ca", "quadrupole_coupling_size_MHz": 0.941, "highest_NQR_line_MHz": 0.198}, "Cu": {"Vzz_1e21_V_per_m2": -3.03, "asymmetry": 0.88, "Vzz_axis": "along c", "isotope": "63Cu", "quadrupole_coupling_size_MHz": 16.1, "highest_NQR_line_MHz": 9.02}}}, "ground_state": {"method": "r²SCAN", "program": "dft", "energy_above_hull_meV_per_atom": 0, "magnetic_order": "none"}, "notes_on_the_results": {"notes": ["By Löwdin's projections, Cu's d orbitals hold 9.79 electrons, and dxy + dx²−y² − (dxz + dyz)/2 − dz² is +0.01, with z along the axis of Vzz. These counts move charge from anions to cations, so they compare only between sites with like neighbours, and to about 0.03 electron. A positive imbalance makes Vzz more positive, but uneven p orbitals, which aren't counted, often outweigh it.", "At Ca, a coarser mesh of k-points may change the gradient by up to a quarter, or by 0.04 × 10²¹ V/m² where it is small.", "Where the asymmetry is near 1, Vzz's sign and axis say little."]}, "run_times": {"this_property": ["r²SCAN single point with electric field gradients, 2 runs (4 atoms): 12 s (4,320 k-points) and 24 s (10,890 k-points) on 16 vCPUs (AMD EPYC).", "r²SCAN single point (4 atoms, 2,304 k-points): 27 s on 4 vCPUs (AMD EPYC).", "Together these used 11 vCPU-minutes."]}}